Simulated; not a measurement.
{"formula": "NaGd3Ti2Sb2O14", "space_group": "C2/m", "property": "Bader charges", "method": {"name": "r²SCAN, with Bader's analysis of the density", "program": "our DFT code", "known_error": "In our tests on over 100 crystals, our DFT code's and VASP's mean charges of an element differed by 0.01 e in the median, and by about 0.3 e at most, in perchlorates, where our DFT code's match a calculation with all the electrons."}, "notes": ["Sites are numbered by element in the order of the structure's list, and are given only where an element's atoms differ by 0.05 e or more.", "A Bader charge is not an oxidation state: in a salt it's usually smaller, and in an alloy it also counts how the atoms share the space.", "Our own script averages the atoms' charges, and gives any maximum of the density on a bond between two like atoms of a non-metal or metalloid to those atoms.", "The values leave out spin–orbit coupling.", "The remaining notes are on the crystal's structure and ground state.", "The gap in r²SCAN is typically 20 to 30% too narrow, by our tests.", "r²SCAN can choose the wrong magnetic order, or give one to a crystal that really has none."], "caution": "The crystal's structure or ground state is in some doubt; see the notes after the results.", "structure": {"cell": {"a": 12.477, "b": 7.33, "c": 7.197, "beta": 124.6}, "sites": [["Na", "2a", 0, 0, 0], ["Gd", "2c", 0, 0, 0.5], ["Gd", "4e", 0.25, 0.25, 0], ["Ti", "2b", 0, 0.5, 0], ["Ti", "2d", 0, 0.5, 0.5], ["Sb", "4f", 0.25, 0.25, 0.5], ["O", "4i", 0.1305, 0, 0.8713], ["O", "4i", 0.1727, 0, 0.4278], ["O", "4i", 0.4291, 0, 0.1815], ["O", "8j", 0.1236, 0.2996, 0.5761], ["O", "8j", 0.1297, 0.3081, 0.1784]], "relaxed_in": "r²SCAN", "starting_structure": "a calculated one from the Alexandria database"}, "values": {"mean_charges_e": {"Na": 0.89, "Gd": 2.19, "Ti": 2.4, "Sb": 3.11, "O": -1.32}, "charges_of_unlike_sites_e": {"O1": -1.38, "O2": -1.34, "O3": -1.27, "O4": -1.32, "O5": -1.3}, "mean_basin_volumes_Å3": {"Na": 8.0, "Gd": 14.4, "Ti": 6.8, "Sb": 8.8, "O": 13.5}}, "ground_state": {"method": "r²SCAN", "program": "our DFT code", "energy_above_hull_meV_per_atom": 0, "magnetic_order": "ferrimagnetic", "kind_of_order_is_decided_in_this_method": false}, "notes_on_the_results": {"notes": ["The remaining notes are on the crystal's structure and ground state.", "The magnetic order is undecided, since the lowest states are too close to rank with confidence."]}, "run_times": {"this_property": ["Our DFT code, r²SCAN single point with Bader charges (22 atoms, 144 k-points, spin-polarised): 77 s on 16 vCPUs (Intel Xeon)."]}}